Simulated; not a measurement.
{"formula": "AcFeN3", "space_group": "C2/m", "property": "electric field gradients and quadrupole couplings", "method": {"name": "r²SCAN", "program": "dft", "known_error": "In our tests on 74 crystals, none a known magnet or with a U, 83 quadrupole couplings lay typically 10% from the measured ones, but small ones can be far off, and in four salts with nearly degenerate d orbitals Fe's Mössbauer splittings were mostly 1.6 to 3 times too large."}, "notes": ["The gradients are for atoms at rest. Vzz is the tensor's principal value of largest size. A coupling is the size of eQVzz/h, for the isotope's tabulated quadrupole moment Q (Stone, IAEA, INDC(NDS)-0833, 2021). A site's number counts its element's sites in the structure's order.", "We haven't compared a gradient at Ac with measurement, so the known error doesn't cover it.", "The gradients are those of the magnetic state, whose order, uneven filling of the orbitals or slight distortion can give a site a gradient or an asymmetry that the structure's symmetry forbids. Where it makes a site's atoms differ, the largest is given. An NQR line leaves out the hyperfine field of that order, which would split it.", "The values leave out spin–orbit coupling.", "The remaining notes are on the crystal's structure and ground state.", "r²SCAN can choose the wrong magnetic order, or give one to a crystal that really has none."], "caution": "Some of these results are doubtful; see the notes after them.", "structure": {"cell": {"a": 11.041, "b": 4.203, "c": 7.456, "beta": 99.78}, "sites": [["Fe", "4i", 0.0372, 0, 0.1523], ["Ac", "4i", 0.3234, 0, 0.2234], ["N", "4i", 0.1014, 0, 0.376], ["N", "4i", 0.128, 0, 0.9653], ["N", "4i", 0.1538, 0, 0.5306]], "relaxed_in": "r²SCAN", "starting_structure": "a calculated one from the Alexandria database"}, "values": {"sites": {"Fe": {"Vzz_1e21_V_per_m2": -8.69, "asymmetry": 0.85}, "Ac": {"Vzz_1e21_V_per_m2": 22.4, "asymmetry": 0.73}, "N1": {"Vzz_1e21_V_per_m2": -3.0, "asymmetry": 0.3, "Vzz_axis": "towards a neighbouring N", "isotope": "14N", "quadrupole_coupling_size_MHz": 1.48, "highest_NQR_line_MHz": 1.22}, "N2": {"Vzz_1e21_V_per_m2": -1.25, "asymmetry": 0.8, "Vzz_axis": "at 41° to its shortest bond (to Fe)", "isotope": "14N", "quadrupole_coupling_size_MHz": 0.615, "highest_NQR_line_MHz": 0.585}, "N3": {"Vzz_1e21_V_per_m2": 0.55, "asymmetry": 0.66, "Vzz_axis": "towards a neighbouring N", "isotope": "14N", "quadrupole_coupling_size_MHz": 0.271, "highest_NQR_line_MHz": 0.248}}}, "ground_state": {"method": "r²SCAN", "program": "dft", "energy_above_hull_meV_per_atom": 163, "magnetic_order": "antiferromagnetic"}, "notes_on_the_results": {"notes": ["By Löwdin's projections, N1's p orbital along the axis of Vzz holds 1.25 electrons, and the two across it 1.25 each on average; N2's p orbital along the axis of Vzz holds 1.42 electrons, and the two across it 1.39 each on average; N3's p orbital along the axis of Vzz holds 1.20 electrons, and the two across it 1.29 each on average. These counts move charge from anions to cations, so they compare only between sites with like neighbours, and to about 0.03 electron. In our tests an imbalance of under 0.2 electron followed the gradient poorly.", "Where the asymmetry is near 1, Vzz's sign and axis say little.", "The remaining notes are on the crystal's structure and ground state.", "In its magnetic order, a distortion strains the crystal by up to 1.0% and shifts atoms by up to 0.03 Å, which is averaged out in the structure that is given.", "Without a U, the gap in r²SCAN of a compound with moments on an open d shell can be several times too narrow."]}, "run_times": {"this_property": ["r²SCAN single point with electric field gradients (20 atoms, 144 k-points, spin-polarised): 96 s on 16 vCPUs (Intel Xeon).", "r²SCAN single point (20 atoms, 144 k-points, spin-polarised): 1.9 min on 16 vCPUs (Intel Xeon).", "Together these used 55 vCPU-minutes."]}}